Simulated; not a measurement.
{"formula": "ZnAl2O4", "space_group": "Fd-3m", "property": "the gap and the moments in HISS, a hybrid with two range separations", "method": {"name": "a middle-range hybrid, starting from the crystal as relaxed in r²SCAN", "program": "dft", "run_in": "HISS", "in_general": "HISS has exact exchange only at middle range (Lucero et al., 2012). Spin–orbit coupling and zero-point motion are left out. Allowing for those, in our tests it usually beat HSE06 in main-group semiconductors above 1.5 eV (tetrahedral ones mostly within 0.3), copper and silver halides, and wide-gap ionic crystals, though there it stays too narrow. Narrower gaps were too wide, and transition-metal oxides' by up to 3 eV. The DFT code gives the levels and the moments, and our own scripts find the band edges among them.", "caveats": ["The authors of HISS fitted its three parameters partly to the band gaps of a small set of solids, and this crystal may have been among them."]}, "notes": ["The DFT code calculated the crystal as relaxed in r²SCAN, with no atom moved, in HISS, which has exact exchange only at middle range, on PBE: at most 36%, where two electrons are 0.8 Å apart, and none where they meet or are far apart."], "structure": {"origin_choice": 2, "cell": {"a": 8.079}, "sites": [["Zn", "8a", 0.125, 0.125, 0.125], ["Al", "16d", 0.5, 0.5, 0.5], ["O", "32e", 0.2641, 0.2641, 0.2641]], "relaxed_in": "r²SCAN", "starting_structure": "a measured one from the Crystallography Open Database"}, "values": {"band_gap_by_HISS_in_eV": 7.13, "excess_of_the_least_direct_gap_over_the_band_gap_by_HISS_in_eV": 0}, "notes_on_the_results": {"notes": ["Band gap (HISS): 7.13 eV, direct, at Γ. r²SCAN's own gap is 4.77 eV, and direct."]}, "run_times": {"this_calculation": ["HISS single point (14 atoms, 4×4×4 k-mesh): 8 s on 16 vCPUs (Intel Xeon)."]}}